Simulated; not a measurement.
{"formula": "CuInHfTe3", "space_group": "Pnma", "property": "Bader charges", "method": {"name": "r²SCAN+rVV10, with Bader's analysis of the density", "program": "our DFT code", "known_error": "In our tests on over 100 crystals, our DFT code's and VASP's mean charges of an element differed by 0.01 e in the median, and by about 0.3 e at most, in perchlorates, where our DFT code's match a calculation with all the electrons."}, "notes": ["Sites are numbered by element in the order of the structure's list, and are given only where an element's atoms differ by 0.05 e or more.", "A Bader charge is not an oxidation state: in a salt it's usually smaller, and in an alloy it also counts how the atoms share the space.", "Our own script averages the atoms' charges, and gives any maximum of the density on a bond between two like atoms of a non-metal or metalloid to those atoms.", "The values leave out spin–orbit coupling.", "The remaining notes are on the crystal's structure and ground state.", "The ground state's band edges weren't searched for again with spin–orbit coupling, so its gap with that may be too wide. The ground state's two gaps alone don't show whether spin–orbit coupling has inverted the bands.", "r²SCAN+rVV10 puts Cu's and Ag's filled d levels too high, so such a compound's gap is typically 0.6 to 1.1 eV too narrow, and can close."], "structure": {"cell": {"a": 15.129, "b": 4.064, "c": 10.877}, "sites": [["Cu", "4c", 0.0101, 0.25, 0.0923], ["In", "4c", 0.2645, 0.25, 0.5344], ["Hf", "4c", 0.4842, 0.25, 0.8185], ["Te", "4c", 0.0995, 0.25, 0.8817], ["Te", "4c", 0.1416, 0.25, 0.2501], ["Te", "4c", 0.4048, 0.25, 0.0659]], "relaxed_in": "r²SCAN+rVV10", "starting_structure": "a calculated one from the Open Quantum Materials Database"}, "values": {"mean_charges_e": {"Cu": 0.15, "In": 0.6, "Hf": 1.79, "Te": -0.85}, "charges_of_unlike_sites_e": {"Te1": -0.7, "Te2": -0.87, "Te3": -0.98}, "mean_basin_volumes_Å3": {"Cu": 14.9, "In": 27.4, "Hf": 14.9, "Te": 36.7}}, "ground_state": {"method": "r²SCAN+rVV10", "program": "our DFT code", "energy_above_hull_meV_per_atom": 74, "magnetic_order": "none"}, "run_times": {"this_property": ["Our DFT code, r²SCAN+rVV10 single point with Bader charges (24 atoms, 144 k-points): 69 s on 16 vCPUs (Intel Xeon)."]}}